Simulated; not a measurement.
{"material": "amorphous Zr₀.₆Mg₀.₄O₁.₆ on GaN", "family": "amorphous insulators on GaN and silicon carbide", "design": {"channel": "GaN", "host": "Zr", "guest": "Mg", "share": 0.4, "nitrogen": 0}, "what": "one periodic stack of amorphous Zr₀.₆Mg₀.₄O₁.₆ and GaN(0001), with two interfaces", "formula": "Ga120Mg18Zr27H18N120O81", "method": "Quenched from the melt with the learned potential PET-MAD, and partly relaxed in r²SCAN with the channel's inner planes held. The barriers use this stack's line-up, HSE06 edges for the channel, and dielectric-dependent PBE0 edges for the vibrating glass. The channel is two mirrored halves, whose backs are capped with hydrogen and face each other across a gap.", "check_against_measurements": {"summary": "Barriers for holes were compared with 18 photoemission values from three groups, mostly of simple oxides on GaN. A change of insulator within one group's values was 0.63 eV off, against 1.03 eV for predicting no change, but among the metal oxides alone it was hardly better than predicting no change. Barriers for electrons failed the same check (1.6 eV off, no better than no change), and oxynitrides, the interface's own dipole and the other properties are unchecked.", "properties": {"barrier for holes": {"bar": "missed, with an error in a change of 0.63 eV, where 0.5 was allowed and predicting no change gives 1.03", "least_change_taken_as_resolved": "0.65 eV"}}, "failed": {"barrier for electrons": "an error in a change of 1.63 eV, against a bar of 0.50 and 1.60 for predicting no change"}}, "known_limit": "Against 12 measured cases on GaN and SiC, ten of this method's conduction edges were within about 0.8 eV, as often high as low. MgO's was about 3 eV too low, and that of an oxide of Al and Ti 1.5 eV too high. So a change in the barrier for electrons between insulators was no better than predicting none.", "caveats": ["By our own rule, a cell is partly crystallised if its cations' strongest Bragg peak is over half a perfect crystal's. Glassy ones have 0.15 to 0.4 of it, and some lie between.", "The hybrid's gaps of these glasses can miss those of real films by about 2 eV either way. Silica's is 9.9 eV against a measured 8.9 (Afanas'ev and Stesmans, 2000), and MgO's barriers on GaN are 2.3 eV for holes and 0.1 for electrons, against a measured 1.2 and 2.8 (Supardan and colleagues, 2019)."], "against_photoemission": "This very pair wasn't compared. In the check's ZrO₂ on GaN, the insulator's conduction edge over the channel's valence edge is 0.32 eV below one group's measured value, and the barrier for holes is 0.75 eV above one group's measured value. This design may miss by another amount.", "quench_ps": 13.8, "partly_crystallised": false, "strongest_bragg_peak_of_the_cations": 0.22, "barriers_ev": {"electrons": 1.485, "holes": 1.364}, "r2scan_gap_at_one_k_point_ev": 2.402, "largest_force_left_ev_angstrom": 0.092, "structure_from_learned_potential": {"lattice_angstrom": [[9.567, 5.524, 0.0], [-9.567, 5.524, 0.0], [0.0, 0.0, 46.746]], "sites_fractional": [["Ga", 0.996, 0.5028, 0.5977], ["Ga", 0.1625, 0.8302, 0.6017], ["Ga", 0.9969, 0.9989, 0.5997], ["Ga", 0.1688, 0.3328, 0.598], ["Ga", 0.3297, 0.6653, 0.6006], ["Ga", 0.3279, 0.1636, 0.5977], ["Ga", 0.4977, 0.4974, 0.6014], ["Ga", 0.6629, 0.8315, 0.6002], ["Ga", 0.4973, 0.9995, 0.5989], ["Ga", 0.663, 0.3304, 0.602], ["Ga", 0.8286, 0.6629, 0.6015], ["Ga", 0.8289, 0.1625, 0.5984], ["N", 0.165, 0.6675, 0.5864], ["N", 0.328, 0.9953, 0.5863], ["N", 0.1625, 0.1649, 0.5849], ["N", 0.3351, 0.5021, 0.5863], ["N", 0.4965, 0.8311, 0.5861], ["N", 0.4983, 0.3318, 0.5869], ["N", 0.6636, 0.6643, 0.5871], ["N", 0.8297, 0.9965, 0.5862], ["N", 0.6642, 0.1674, 0.586], ["N", 0.8266, 0.4968, 0.5865], ["N", 0.9957, 0.8288, 0.5872], ["N", 0.9985, 0.3338, 0.5864], ["Ga", 0.1673, 0.6677, 0.5446], ["Ga", 0.3323, 0.9986, 0.5446], ["Ga", 0.1659, 0.1663, 0.5438], ["Ga", 0.3345, 0.501, 0.5447], ["Ga", 0.4997, 0.8328, 0.5447], ["Ga", 0.5007, 0.3339, 0.5449], ["Ga", 0.6664, 0.6662, 0.5452], ["Ga", 0.8328, 0.9991, 0.5445], ["Ga", 0.6662, 0.1674, 0.5445], ["Ga", 0.8315, 0.4995, 0.5447], ["Ga", 0.9995, 0.8321, 0.5452], ["Ga", 0.9999, 0.3334, 0.5444], ["N", 0.0, 0.5, 0.531], ["N", 0.1667, 0.8333, 0.531], ["N", 0.0, 0.0, 0.531], ["N", 0.1667, 0.3333, 0.531], ["N", 0.3333, 0.6667, 0.531], ["N", 0.3333, 0.1667, 0.531], ["N", 0.5, 0.5, 0.531], ["N", 0.6667, 0.8333, 0.531], ["N", 0.5, 0.0, 0.531], ["N", 0.6667, 0.3333, 0.531], ["N", 0.8333, 0.6667, 0.531], ["N", 0.8333, 0.1667, 0.531], ["Ga", 0.0, 0.5, 0.4891], ["Ga", 0.1667, 0.8333, 0.4891], ["Ga", 0.0, 0.0, 0.4891], ["Ga", 0.1667, 0.3333, 0.4891], ["Ga", 0.3333, 0.6667, 0.4891], ["Ga", 0.3333, 0.1667, 0.4891], ["Ga", 0.5, 0.5, 0.4891], ["Ga", 0.6667, 0.8333, 0.4891], ["Ga", 0.5, 0.0, 0.4891], ["Ga", 0.6667, 0.3333, 0.4891], ["Ga", 0.8333, 0.6667, 0.4891], ["Ga", 0.8333, 0.1667, 0.4891], ["N", 0.1667, 0.6667, 0.4754], ["N", 0.3333, 1.0, 0.4754], ["N", 0.1667, 0.1667, 0.4754], ["N", 0.3333, 0.5, 0.4754], ["N", 0.5, 0.8333, 0.4754], ["N", 0.5, 0.3333, 0.4754], ["N", 0.6667, 0.6667, 0.4754], ["N", 0.8333, 1.0, 0.4754], ["N", 0.6667, 0.1667, 0.4754], ["N", 0.8333, 0.5, 0.4754], ["N", 0.0, 0.8333, 0.4754], ["N", 1.0, 0.3333, 0.4754], ["Ga", 0.1667, 0.6667, 0.4335], ["Ga", 0.3333, 1.0, 0.4335], ["Ga", 0.1667, 0.1667, 0.4335], ["Ga", 0.3333, 0.5, 0.4335], ["Ga", 0.5, 0.8333, 0.4335], ["Ga", 0.5, 0.3333, 0.4335], ["Ga", 0.6667, 0.6667, 0.4335], ["Ga", 0.8333, 1.0, 0.4335], ["Ga", 0.6667, 0.1667, 0.4335], ["Ga", 0.8333, 0.5, 0.4335], ["Ga", 0.0, 0.8333, 0.4335], ["Ga", 1.0, 0.3333, 0.4335], ["N", 0.0, 0.5, 0.4198], ["N", 0.1667, 0.8333, 0.4198], ["N", 0.0, 0.0, 0.4198], ["N", 0.1667, 0.3333, 0.4198], ["N", 0.3333, 0.6667, 0.4198], ["N", 0.3333, 0.1667, 0.4198], ["N", 0.5, 0.5, 0.4198], ["N", 0.6667, 0.8333, 0.4198], ["N", 0.5, 0.0, 0.4198], ["N", 0.6667, 0.3333, 0.4198], ["N", 0.8333, 0.6667, 0.4198], ["N", 0.8333, 0.1667, 0.4198], ["Ga", 0.0, 0.5, 0.378], ["Ga", 0.1667, 0.8333, 0.378], ["Ga", 0.0, 0.0, 0.378], ["Ga", 0.1667, 0.3333, 0.378], ["Ga", 0.3333, 0.6667, 0.378], ["Ga", 0.3333, 0.1667, 0.378], ["Ga", 0.5, 0.5, 0.378], ["Ga", 0.6667, 0.8333, 0.378], ["Ga", 0.5, 0.0, 0.378], ["Ga", 0.6667, 0.3333, 0.378], ["Ga", 0.8333, 0.6667, 0.378], ["Ga", 0.8333, 0.1667, 0.378], ["N", 0.1667, 0.6667, 0.3643], ["N", 0.3333, 1.0, 0.3643], ["N", 0.1667, 0.1667, 0.3643], ["N", 0.3333, 0.5, 0.3643], ["N", 0.5, 0.8333, 0.3643], ["N", 0.5, 0.3333, 0.3643], ["N", 0.6667, 0.6667, 0.3643], ["N", 0.8333, 1.0, 0.3643], ["N", 0.6667, 0.1667, 0.3643], ["N", 0.8333, 0.5, 0.3643], ["N", 0.0, 0.8333, 0.3643], ["N", 1.0, 0.3333, 0.3643], ["H", 0.3333, 1.0, 0.3425], ["H", 0.1667, 0.1667, 0.3425], ["H", 0.3333, 0.5, 0.3425], ["H", 0.5, 0.8333, 0.3425], ["H", 0.6667, 0.6667, 0.3425], ["H", 0.6667, 0.1667, 0.3425], ["H", 0.8333, 0.5, 0.3425], ["H", 0.0, 0.8333, 0.3425], ["H", 1.0, 0.3333, 0.3425], ["Ga", 0.0032, 0.501, 0.9991], ["Ga", 0.1749, 0.8396, 0.0007], ["Ga", 0.9996, 0.0006, 0.0012], ["Ga", 0.1721, 0.3344, 0.9985], ["Ga", 0.3355, 0.6698, 0.0004], ["Ga", 0.3354, 0.1684, 0.9996], ["Ga", 0.5016, 0.4999, 0.0013], ["Ga", 0.666, 0.8327, 0.0009], ["Ga", 0.5052, 0.004, 0.0012], ["Ga", 0.6663, 0.3328, 0.0003], ["Ga", 0.8413, 0.6699, 0.9987], ["Ga", 0.8347, 0.1672, 0.9996], ["N", 0.168, 0.6674, 0.0138], ["N", 0.3395, 0.006, 0.0141], ["N", 0.1686, 0.1681, 0.0134], ["N", 0.3346, 0.5018, 0.0136], ["N", 0.5006, 0.8344, 0.0144], ["N", 0.5011, 0.3334, 0.0141], ["N", 0.6714, 0.6667, 0.0129], ["N", 0.833, 0.0014, 0.0141], ["N", 0.6719, 0.1703, 0.0141], ["N", 0.8348, 0.499, 0.0128], ["N", 0.0053, 0.8375, 0.0139], ["N", 0.0037, 0.3337, 0.0123], ["Ga", 0.1668, 0.6666, 0.0555], ["Ga", 0.3341, 0.001, 0.0557], ["Ga", 0.1673, 0.1674, 0.0553], ["Ga", 0.333, 0.5, 0.0554], ["Ga", 0.4999, 0.8334, 0.0558], ["Ga", 0.5, 0.3329, 0.0557], ["Ga", 0.6679, 0.6666, 0.0552], ["Ga", 0.8334, 0.0006, 0.0557], ["Ga", 0.6678, 0.1673, 0.0557], ["Ga", 0.8337, 0.4999, 0.055], ["Ga", 0.0007, 0.8337, 0.0555], ["Ga", 0.0007, 0.3334, 0.0548], ["N", 0.0, 0.5, 0.0693], ["N", 0.1667, 0.8333, 0.0693], ["N", 0.0, 0.0, 0.0693], ["N", 0.1667, 0.3333, 0.0693], ["N", 0.3333, 0.6667, 0.0693], ["N", 0.3333, 0.1667, 0.0693], ["N", 0.5, 0.5, 0.0693], ["N", 0.6667, 0.8333, 0.0693], ["N", 0.5, 0.0, 0.0693], ["N", 0.6667, 0.3333, 0.0693], ["N", 0.8333, 0.6667, 0.0693], ["N", 0.8333, 0.1667, 0.0693], ["Ga", 0.0, 0.5, 0.1111], ["Ga", 0.1667, 0.8333, 0.1111], ["Ga", 0.0, 0.0, 0.1111], ["Ga", 0.1667, 0.3333, 0.1111], ["Ga", 0.3333, 0.6667, 0.1111], ["Ga", 0.3333, 0.1667, 0.1111], ["Ga", 0.5, 0.5, 0.1111], ["Ga", 0.6667, 0.8333, 0.1111], ["Ga", 0.5, 0.0, 0.1111], ["Ga", 0.6667, 0.3333, 0.1111], ["Ga", 0.8333, 0.6667, 0.1111], ["Ga", 0.8333, 0.1667, 0.1111], ["N", 0.1667, 0.6667, 0.1248], ["N", 0.3333, 1.0, 0.1248], ["N", 0.1667, 0.1667, 0.1248], ["N", 0.3333, 0.5, 0.1248], ["N", 0.5, 0.8333, 0.1248], ["N", 0.5, 0.3333, 0.1248], ["N", 0.6667, 0.6667, 0.1248], ["N", 0.8333, 1.0, 0.1248], ["N", 0.6667, 0.1667, 0.1248], ["N", 0.8333, 0.5, 0.1248], ["N", 0.0, 0.8333, 0.1248], ["N", 1.0, 0.3333, 0.1248], ["Ga", 0.1667, 0.6667, 0.1667], ["Ga", 0.3333, 1.0, 0.1667], ["Ga", 0.1667, 0.1667, 0.1667], ["Ga", 0.3333, 0.5, 0.1667], ["Ga", 0.5, 0.8333, 0.1667], ["Ga", 0.5, 0.3333, 0.1667], ["Ga", 0.6667, 0.6667, 0.1667], ["Ga", 0.8333, 1.0, 0.1667], ["Ga", 0.6667, 0.1667, 0.1667], ["Ga", 0.8333, 0.5, 0.1667], ["Ga", 0.0, 0.8333, 0.1667], ["Ga", 1.0, 0.3333, 0.1667], ["N", 0.0, 0.5, 0.1804], ["N", 0.1667, 0.8333, 0.1804], ["N", 0.0, 0.0, 0.1804], ["N", 0.1667, 0.3333, 0.1804], ["N", 0.3333, 0.6667, 0.1804], ["N", 0.3333, 0.1667, 0.1804], ["N", 0.5, 0.5, 0.1804], ["N", 0.6667, 0.8333, 0.1804], ["N", 0.5, 0.0, 0.1804], ["N", 0.6667, 0.3333, 0.1804], ["N", 0.8333, 0.6667, 0.1804], ["N", 0.8333, 0.1667, 0.1804], ["Ga", 0.0, 0.5, 0.2222], ["Ga", 0.1667, 0.8333, 0.2222], ["Ga", 0.0, 0.0, 0.2222], ["Ga", 0.1667, 0.3333, 0.2222], ["Ga", 0.3333, 0.6667, 0.2222], ["Ga", 0.3333, 0.1667, 0.2222], ["Ga", 0.5, 0.5, 0.2222], ["Ga", 0.6667, 0.8333, 0.2222], ["Ga", 0.5, 0.0, 0.2222], ["Ga", 0.6667, 0.3333, 0.2222], ["Ga", 0.8333, 0.6667, 0.2222], ["Ga", 0.8333, 0.1667, 0.2222], ["N", 0.1667, 0.6667, 0.2359], ["N", 0.3333, 1.0, 0.2359], ["N", 0.1667, 0.1667, 0.2359], ["N", 0.3333, 0.5, 0.2359], ["N", 0.5, 0.8333, 0.2359], ["N", 0.5, 0.3333, 0.2359], ["N", 0.6667, 0.6667, 0.2359], ["N", 0.8333, 1.0, 0.2359], ["N", 0.6667, 0.1667, 0.2359], ["N", 0.8333, 0.5, 0.2359], ["N", 0.0, 0.8333, 0.2359], ["N", 1.0, 0.3333, 0.2359], ["H", 0.3333, 1.0, 0.2578], ["H", 0.1667, 0.1667, 0.2578], ["H", 0.3333, 0.5, 0.2578], ["H", 0.5, 0.8333, 0.2578], ["H", 0.6667, 0.6667, 0.2578], ["H", 0.6667, 0.1667, 0.2578], ["H", 0.8333, 0.5, 0.2578], ["H", 0.0, 0.8333, 0.2578], ["H", 1.0, 0.3333, 0.2578], ["Zr", 0.8178, 0.5109, 0.6713], ["O", 0.5319, 0.1164, 0.7404], ["O", 0.0734, 0.6859, 0.801], ["O", 0.7671, 0.6792, 0.6962], ["Zr", 0.3738, 0.676, 0.7228], ["O", 0.8114, 0.5987, 0.8562], ["O", 0.2052, 0.3447, 0.8547], ["O", 0.0238, 0.5085, 0.959], ["O", 0.4869, 0.4721, 0.8442], ["O", 0.0103, 0.1575, 0.9108], ["Zr", 0.0506, 0.6884, 0.9407], ["Mg", 0.3249, 0.4901, 0.664], ["O", 0.3323, 0.8004, 0.6929], ["O", 0.0943, 0.9321, 0.9101], ["Zr", 0.8103, 0.9709, 0.9357], ["O", 0.517, 0.8319, 0.745], ["Mg", 0.086, 0.5442, 0.777], ["O", 0.1734, 0.3504, 0.637], ["Mg", 0.2308, 0.1722, 0.7141], ["O", 0.5333, 0.0159, 0.9622], ["O", 0.5155, 0.0023, 0.6377], ["O", 0.7143, 0.7791, 0.8552], ["O", 0.7205, 0.2865, 0.8521], ["Mg", 0.6586, 0.0164, 0.7283], ["O", 0.0586, 0.9906, 0.6992], ["Mg", 0.0159, 0.3406, 0.9392], ["O", 0.842, 0.7775, 0.8051], ["O", 0.6155, 0.4034, 0.7569], ["O", 0.2034, 0.8476, 0.8544], ["O", 0.6368, 0.3074, 0.9604], ["Zr", 0.4556, 0.2992, 0.666], ["O", 0.1566, 0.8273, 0.6424], ["Mg", 0.2577, 0.6324, 0.8866], ["O", 0.5982, 0.0105, 0.6893], ["Zr", 0.3372, 0.5202, 0.8249], ["Zr", 0.7028, 0.1407, 0.8222], ["O", 0.4803, 0.476, 0.9617], ["O", 0.9073, 0.4655, 0.753], ["O", 0.5712, 0.1755, 0.7965], ["Zr", 0.0455, 0.8471, 0.79], ["O", 0.8017, 0.6336, 0.6406], ["O", 0.6258, 0.4133, 0.6934], ["O", 0.2562, 0.9955, 0.7932], ["Mg", 0.2615, 0.9408, 0.8931], ["O", 0.1776, 0.4545, 0.9084], ["O", 0.3219, 0.6713, 0.6405], ["Zr", 0.9206, 0.7942, 0.8816], ["O", 0.2411, 0.7674, 0.9112], ["O", 0.377, 0.1497, 0.8574], ["O", 0.1818, 0.5831, 0.74], ["Zr", 0.7095, 0.2856, 0.7611], ["O", 0.292, 0.6447, 0.8455], ["Mg", 0.4267, 0.0052, 0.7066], ["O", 0.4959, 0.4988, 0.9083], ["O", 0.3184, 0.239, 0.908], ["Zr", 0.6765, 0.1796, 0.9328], ["O", 0.0166, 0.4741, 0.8626], ["Zr", 0.8759, 0.971, 0.8269], ["Zr", 0.9234, 0.15, 0.7653], ["Mg", 0.362, 0.3173, 0.8694], ["O", 0.0063, 0.9383, 0.8516], ["O", 0.9486, 0.6377, 0.9017], ["O", 0.5238, 0.0115, 0.8449], ["O", 0.672, 0.8422, 0.9619], ["Zr", 0.3508, 0.5215, 0.9352], ["O", 0.991, 0.5992, 0.6938], ["Zr", 0.8314, 0.4438, 0.88], ["O", 0.0014, 0.0524, 0.7926], ["O", 0.2084, 0.4593, 0.7923], ["O", 0.992, 0.5101, 0.6382], ["O", 0.1463, 0.4713, 0.6849], ["Mg", 0.1616, 0.6722, 0.6669], ["O", 0.328, 0.1771, 0.9596], ["Mg", 0.6526, 0.666, 0.6606], ["O", 0.4212, 0.5296, 0.7391], ["Zr", 0.4345, 0.8626, 0.9318], ["O", 0.0161, 0.0025, 0.6382], ["O", 0.0151, 0.8276, 0.7498], ["O", 0.315, 0.1546, 0.6369], ["Zr", 0.4943, 0.338, 0.9341], ["O", 0.3306, 0.3397, 0.6881], ["O", 0.4434, 0.7066, 0.9072], ["Mg", 0.6017, 0.6942, 0.8925], ["O", 0.8692, 0.3099, 0.9076], ["Mg", 0.5473, 0.1632, 0.875], ["O", 0.0716, 0.295, 0.7408], ["O", 0.852, 0.3314, 0.6834], ["Mg", 0.6321, 0.7995, 0.774], ["O", 0.49, 0.4836, 0.6417], ["O", 0.8935, 0.6807, 0.9614], ["O", 0.3584, 0.6774, 0.9604], ["Mg", 0.4058, 0.1514, 0.7673], ["O", 0.7933, 0.8174, 0.9086], ["O", 0.8221, 0.9778, 0.7392], ["Zr", 0.9947, 0.425, 0.7195], ["O", 0.5289, 0.6508, 0.804], ["O", 0.3417, 0.1038, 0.6892], ["Mg", 0.1189, 0.6548, 0.8394], ["Mg", 0.2599, 0.3774, 0.7586], ["O", 0.8377, 0.1748, 0.6377], ["O", 0.7121, 0.7061, 0.7493], ["Zr", 0.6723, 0.6261, 0.8283], ["Zr", 0.5974, 0.5272, 0.729], ["O", 0.635, 0.3208, 0.9047], ["Zr", 0.1511, 0.113, 0.9323], ["O", 0.8364, 0.1737, 0.9585], ["O", 0.8828, 0.1423, 0.8478], ["O", 0.644, 0.8154, 0.6396], ["Zr", 0.0054, 0.3479, 0.6535], ["O", 0.487, 0.6662, 0.6862], ["O", 0.1822, 0.3411, 0.9582], ["O", 0.6604, 0.9973, 0.9161], ["O", 0.7221, 0.9764, 0.8007], ["O", 0.8486, 0.2564, 0.7906], ["Zr", 0.1549, 0.9915, 0.661], ["Zr", 0.0297, 0.2941, 0.8759], ["Zr", 0.8841, 0.8427, 0.7233], ["O", 0.9893, 0.0141, 0.9614], ["O", 0.2103, 0.8443, 0.9621], ["O", 0.4575, 0.0434, 0.9097], ["O", 0.2951, 0.2247, 0.7521], ["Zr", 0.4959, 0.839, 0.6618], ["Mg", 0.6813, 0.1633, 0.6601], ["O", 0.8081, 0.209, 0.7358], ["Zr", 0.3483, 0.0016, 0.8309], ["O", 0.6535, 0.3202, 0.6425]]}, "structure_after_r2scan": {"lattice_angstrom": [[9.567, 5.524, 0.0], [-9.567, 5.524, 0.0], [0.0, 0.0, 46.746]], "sites_fractional": [["Ga", 0.9943, 0.5005, 0.5981], ["Ga", 0.1614, 0.8278, 0.6017], ["Ga", 0.9962, 0.9966, 0.5999], ["Ga", 0.1673, 0.3306, 0.5981], ["Ga", 0.328, 0.6629, 0.6007], ["Ga", 0.3267, 0.161, 0.5979], ["Ga", 0.4963, 0.4948, 0.6017], ["Ga", 0.6615, 0.8288, 0.6006], ["Ga", 0.4961, 0.9967, 0.5992], ["Ga", 0.6613, 0.3276, 0.6022], ["Ga", 0.8271, 0.6604, 0.6018], ["Ga", 0.8275, 0.1598, 0.5984], ["N", 0.1633, 0.6649, 0.5865], ["N", 0.3271, 0.9932, 0.5864], ["N", 0.1616, 0.1629, 0.5851], ["N", 0.3339, 0.4999, 0.5865], ["N", 0.4954, 0.8286, 0.5863], ["N", 0.497, 0.3295, 0.587], ["N", 0.6623, 0.6619, 0.5873], ["N", 0.8285, 0.9938, 0.5864], ["N", 0.6629, 0.165, 0.5861], ["N", 0.8251, 0.4944, 0.5867], ["N", 0.9946, 0.8264, 0.5873], ["N", 0.9971, 0.3319, 0.5864], ["Ga", 0.167, 0.6674, 0.5447], ["Ga", 0.3323, 0.9984, 0.5447], ["Ga", 0.1658, 0.166, 0.544], ["Ga", 0.3345, 0.5009, 0.5448], ["Ga", 0.4996, 0.8326, 0.5448], ["Ga", 0.5005, 0.3337, 0.5451], ["Ga", 0.6662, 0.666, 0.5454], ["Ga", 0.8326, 0.9986, 0.5447], ["Ga", 0.666, 0.1672, 0.5447], ["Ga", 0.8313, 0.4993, 0.5449], ["Ga", 0.9992, 0.8318, 0.5454], ["Ga", 0.9997, 0.3333, 0.5445], ["N", 0.0, 0.5, 0.531], ["N", 0.1667, 0.8333, 0.531], ["N", 0.0, 0.0, 0.531], ["N", 0.1667, 0.3333, 0.531], ["N", 0.3333, 0.6667, 0.531], ["N", 0.3333, 0.1667, 0.531], ["N", 0.5, 0.5, 0.531], ["N", 0.6667, 0.8333, 0.531], ["N", 0.5, 0.0, 0.531], ["N", 0.6667, 0.3333, 0.531], ["N", 0.8333, 0.6667, 0.531], ["N", 0.8333, 0.1667, 0.531], ["Ga", 0.0, 0.5, 0.4891], ["Ga", 0.1667, 0.8333, 0.4891], ["Ga", 0.0, 0.0, 0.4891], ["Ga", 0.1667, 0.3333, 0.4891], ["Ga", 0.3333, 0.6667, 0.4891], ["Ga", 0.3333, 0.1667, 0.4891], ["Ga", 0.5, 0.5, 0.4891], ["Ga", 0.6667, 0.8333, 0.4891], ["Ga", 0.5, 0.0, 0.4891], ["Ga", 0.6667, 0.3333, 0.4891], ["Ga", 0.8333, 0.6667, 0.4891], ["Ga", 0.8333, 0.1667, 0.4891], ["N", 0.1667, 0.6667, 0.4754], ["N", 0.3333, 1.0, 0.4754], ["N", 0.1667, 0.1667, 0.4754], ["N", 0.3333, 0.5, 0.4754], ["N", 0.5, 0.8333, 0.4754], ["N", 0.5, 0.3333, 0.4754], ["N", 0.6667, 0.6667, 0.4754], ["N", 0.8333, 1.0, 0.4754], ["N", 0.6667, 0.1667, 0.4754], ["N", 0.8333, 0.5, 0.4754], ["N", 0.0, 0.8333, 0.4754], ["N", 1.0, 0.3333, 0.4754], ["Ga", 0.1667, 0.6667, 0.4335], ["Ga", 0.3333, 1.0, 0.4335], ["Ga", 0.1667, 0.1667, 0.4335], ["Ga", 0.3333, 0.5, 0.4335], ["Ga", 0.5, 0.8333, 0.4335], ["Ga", 0.5, 0.3333, 0.4335], ["Ga", 0.6667, 0.6667, 0.4335], ["Ga", 0.8333, 1.0, 0.4335], ["Ga", 0.6667, 0.1667, 0.4335], ["Ga", 0.8333, 0.5, 0.4335], ["Ga", 0.0, 0.8333, 0.4335], ["Ga", 1.0, 0.3333, 0.4335], ["N", 0.0, 0.5, 0.4198], ["N", 0.1667, 0.8333, 0.4198], ["N", 0.0, 0.0, 0.4198], ["N", 0.1667, 0.3333, 0.4198], ["N", 0.3333, 0.6667, 0.4198], ["N", 0.3333, 0.1667, 0.4198], ["N", 0.5, 0.5, 0.4198], ["N", 0.6667, 0.8333, 0.4198], ["N", 0.5, 0.0, 0.4198], ["N", 0.6667, 0.3333, 0.4198], ["N", 0.8333, 0.6667, 0.4198], ["N", 0.8333, 0.1667, 0.4198], ["Ga", 0.0, 0.5, 0.378], ["Ga", 0.1667, 0.8333, 0.378], ["Ga", 0.0, 0.0, 0.378], ["Ga", 0.1667, 0.3333, 0.378], ["Ga", 0.3333, 0.6667, 0.378], ["Ga", 0.3333, 0.1667, 0.378], ["Ga", 0.5, 0.5, 0.378], ["Ga", 0.6667, 0.8333, 0.378], ["Ga", 0.5, 0.0, 0.378], ["Ga", 0.6667, 0.3333, 0.378], ["Ga", 0.8333, 0.6667, 0.378], ["Ga", 0.8333, 0.1667, 0.378], ["N", 0.1667, 0.6667, 0.3643], ["N", 0.3333, 1.0, 0.3643], ["N", 0.1667, 0.1667, 0.3643], ["N", 0.3333, 0.5, 0.3643], ["N", 0.5, 0.8333, 0.3643], ["N", 0.5, 0.3333, 0.3643], ["N", 0.6667, 0.6667, 0.3643], ["N", 0.8333, 1.0, 0.3643], ["N", 0.6667, 0.1667, 0.3643], ["N", 0.8333, 0.5, 0.3643], ["N", 0.0, 0.8333, 0.3643], ["N", 1.0, 0.3333, 0.3643], ["H", 0.3333, 1.0, 0.3425], ["H", 0.1667, 0.1667, 0.3425], ["H", 0.3333, 0.5, 0.3425], ["H", 0.5, 0.8333, 0.3425], ["H", 0.6667, 0.6667, 0.3425], ["H", 0.6667, 0.1667, 0.3425], ["H", 0.8333, 0.5, 0.3425], ["H", 0.0, 0.8333, 0.3425], ["H", 1.0, 0.3333, 0.3425], ["Ga", 0.004, 0.5035, 0.9994], ["Ga", 0.1781, 0.8403, 0.0001], ["Ga", 0.0025, 0.0038, 0.0006], ["Ga", 0.1739, 0.3377, 0.9989], ["Ga", 0.3368, 0.6702, 0.0012], ["Ga", 0.3366, 0.1707, 0.999], ["Ga", 0.5023, 0.5011, 0.0015], ["Ga", 0.6684, 0.8356, 0.0009], ["Ga", 0.5074, 0.0061, 0.0006], ["Ga", 0.6669, 0.3355, 0.0001], ["Ga", 0.843, 0.6736, 0.9994], ["Ga", 0.8376, 0.17, 0.0002], ["N", 0.1692, 0.6692, 0.014], ["N", 0.3409, 0.0076, 0.0136], ["N", 0.1708, 0.1708, 0.0133], ["N", 0.3368, 0.5036, 0.0143], ["N", 0.5027, 0.8372, 0.0144], ["N", 0.5015, 0.3342, 0.0142], ["N", 0.6724, 0.6688, 0.0131], ["N", 0.8364, 0.0038, 0.0142], ["N", 0.6732, 0.1724, 0.014], ["N", 0.8358, 0.5017, 0.013], ["N", 0.0099, 0.8411, 0.0138], ["N", 0.0055, 0.337, 0.0128], ["Ga", 0.1667, 0.6669, 0.0555], ["Ga", 0.3343, 0.0013, 0.0553], ["Ga", 0.1675, 0.1675, 0.0551], ["Ga", 0.3332, 0.5001, 0.0557], ["Ga", 0.5002, 0.8339, 0.0558], ["Ga", 0.4999, 0.3328, 0.0556], ["Ga", 0.6678, 0.6669, 0.0552], ["Ga", 0.8339, 0.0008, 0.0557], ["Ga", 0.6676, 0.1675, 0.0555], ["Ga", 0.8336, 0.5001, 0.055], ["Ga", 0.0016, 0.8346, 0.0554], ["Ga", 0.001, 0.334, 0.055], ["N", 0.0, 0.5, 0.0693], ["N", 0.1667, 0.8333, 0.0693], ["N", 0.0, 0.0, 0.0693], ["N", 0.1667, 0.3333, 0.0693], ["N", 0.3333, 0.6667, 0.0693], ["N", 0.3333, 0.1667, 0.0693], ["N", 0.5, 0.5, 0.0693], ["N", 0.6667, 0.8333, 0.0693], ["N", 0.5, 0.0, 0.0693], ["N", 0.6667, 0.3333, 0.0693], ["N", 0.8333, 0.6667, 0.0693], ["N", 0.8333, 0.1667, 0.0693], ["Ga", 0.0, 0.5, 0.1111], ["Ga", 0.1667, 0.8333, 0.1111], ["Ga", 0.0, 0.0, 0.1111], ["Ga", 0.1667, 0.3333, 0.1111], ["Ga", 0.3333, 0.6667, 0.1111], ["Ga", 0.3333, 0.1667, 0.1111], ["Ga", 0.5, 0.5, 0.1111], ["Ga", 0.6667, 0.8333, 0.1111], ["Ga", 0.5, 0.0, 0.1111], ["Ga", 0.6667, 0.3333, 0.1111], ["Ga", 0.8333, 0.6667, 0.1111], ["Ga", 0.8333, 0.1667, 0.1111], ["N", 0.1667, 0.6667, 0.1248], ["N", 0.3333, 1.0, 0.1248], ["N", 0.1667, 0.1667, 0.1248], ["N", 0.3333, 0.5, 0.1248], ["N", 0.5, 0.8333, 0.1248], ["N", 0.5, 0.3333, 0.1248], ["N", 0.6667, 0.6667, 0.1248], ["N", 0.8333, 1.0, 0.1248], ["N", 0.6667, 0.1667, 0.1248], ["N", 0.8333, 0.5, 0.1248], ["N", 0.0, 0.8333, 0.1248], ["N", 1.0, 0.3333, 0.1248], ["Ga", 0.1667, 0.6667, 0.1667], ["Ga", 0.3333, 1.0, 0.1667], ["Ga", 0.1667, 0.1667, 0.1667], ["Ga", 0.3333, 0.5, 0.1667], ["Ga", 0.5, 0.8333, 0.1667], ["Ga", 0.5, 0.3333, 0.1667], ["Ga", 0.6667, 0.6667, 0.1667], ["Ga", 0.8333, 1.0, 0.1667], ["Ga", 0.6667, 0.1667, 0.1667], ["Ga", 0.8333, 0.5, 0.1667], ["Ga", 0.0, 0.8333, 0.1667], ["Ga", 1.0, 0.3333, 0.1667], ["N", 0.0, 0.5, 0.1804], ["N", 0.1667, 0.8333, 0.1804], ["N", 0.0, 0.0, 0.1804], ["N", 0.1667, 0.3333, 0.1804], ["N", 0.3333, 0.6667, 0.1804], ["N", 0.3333, 0.1667, 0.1804], ["N", 0.5, 0.5, 0.1804], ["N", 0.6667, 0.8333, 0.1804], ["N", 0.5, 0.0, 0.1804], ["N", 0.6667, 0.3333, 0.1804], ["N", 0.8333, 0.6667, 0.1804], ["N", 0.8333, 0.1667, 0.1804], ["Ga", 0.0, 0.5, 0.2222], ["Ga", 0.1667, 0.8333, 0.2222], ["Ga", 0.0, 0.0, 0.2222], ["Ga", 0.1667, 0.3333, 0.2222], ["Ga", 0.3333, 0.6667, 0.2222], ["Ga", 0.3333, 0.1667, 0.2222], ["Ga", 0.5, 0.5, 0.2222], ["Ga", 0.6667, 0.8333, 0.2222], ["Ga", 0.5, 0.0, 0.2222], ["Ga", 0.6667, 0.3333, 0.2222], ["Ga", 0.8333, 0.6667, 0.2222], ["Ga", 0.8333, 0.1667, 0.2222], ["N", 0.1667, 0.6667, 0.2359], ["N", 0.3333, 1.0, 0.2359], ["N", 0.1667, 0.1667, 0.2359], ["N", 0.3333, 0.5, 0.2359], ["N", 0.5, 0.8333, 0.2359], ["N", 0.5, 0.3333, 0.2359], ["N", 0.6667, 0.6667, 0.2359], ["N", 0.8333, 1.0, 0.2359], ["N", 0.6667, 0.1667, 0.2359], ["N", 0.8333, 0.5, 0.2359], ["N", 0.0, 0.8333, 0.2359], ["N", 1.0, 0.3333, 0.2359], ["H", 0.3333, 1.0, 0.2578], ["H", 0.1667, 0.1667, 0.2578], ["H", 0.3333, 0.5, 0.2578], ["H", 0.5, 0.8333, 0.2578], ["H", 0.6667, 0.6667, 0.2578], ["H", 0.6667, 0.1667, 0.2578], ["H", 0.8333, 0.5, 0.2578], ["H", 0.0, 0.8333, 0.2578], ["H", 1.0, 0.3333, 0.2578], ["Zr", 0.8121, 0.5044, 0.6716], ["O", 0.523, 0.1038, 0.741], ["O", 0.0639, 0.6615, 0.7999], ["O", 0.7602, 0.6679, 0.6965], ["Zr", 0.3666, 0.6653, 0.7232], ["O", 0.8093, 0.5888, 0.8552], ["O", 0.2011, 0.3345, 0.8544], ["O", 0.019, 0.5121, 0.9593], ["O", 0.4829, 0.454, 0.8424], ["O", 0.0137, 0.1563, 0.9107], ["Zr", 0.041, 0.6867, 0.9399], ["Mg", 0.3197, 0.4824, 0.6642], ["O", 0.3263, 0.7916, 0.6934], ["O", 0.0891, 0.9231, 0.9097], ["Zr", 0.8146, 0.9795, 0.9356], ["O", 0.5118, 0.8194, 0.7455], ["Mg", 0.0728, 0.5181, 0.777], ["O", 0.1689, 0.3458, 0.6371], ["Mg", 0.225, 0.1627, 0.7138], ["O", 0.529, 0.0184, 0.9614], ["O", 0.5117, 0.9957, 0.6379], ["O", 0.7103, 0.7654, 0.8568], ["O", 0.718, 0.2749, 0.853], ["Mg", 0.6534, 0.0009, 0.7283], ["O", 0.0536, 0.9792, 0.6993], ["Mg", 0.0201, 0.3481, 0.9397], ["O", 0.8454, 0.7728, 0.8061], ["O", 0.604, 0.3862, 0.7578], ["O", 0.211, 0.841, 0.8486], ["O", 0.638, 0.3152, 0.9605], ["Zr", 0.4515, 0.2921, 0.6662], ["O", 0.1541, 0.8219, 0.6423], ["Mg", 0.2505, 0.6261, 0.8866], ["O", 0.5931, 0.0013, 0.6896], ["Zr", 0.3366, 0.5097, 0.8247], ["Zr", 0.7074, 0.1317, 0.8239], ["O", 0.4776, 0.4748, 0.9624], ["O", 0.8951, 0.4504, 0.7523], ["O", 0.5604, 0.1554, 0.7981], ["Zr", 0.0451, 0.8264, 0.7905], ["O", 0.7975, 0.628, 0.6409], ["O", 0.6197, 0.4028, 0.6941], ["O", 0.2532, 0.9802, 0.7914], ["Mg", 0.2463, 0.9283, 0.8873], ["O", 0.1782, 0.4504, 0.9083], ["O", 0.3166, 0.6657, 0.6405], ["Zr", 0.8999, 0.78, 0.8819], ["O", 0.2121, 0.752, 0.9092], ["O", 0.374, 0.132, 0.8565], ["O", 0.1741, 0.57, 0.7402], ["Zr", 0.6987, 0.2689, 0.7617], ["O", 0.294, 0.6333, 0.846], ["Mg", 0.4213, 0.9964, 0.7069], ["O", 0.5019, 0.5116, 0.9098], ["O", 0.3218, 0.2426, 0.907], ["Zr", 0.6836, 0.1835, 0.9341], ["O", 0.017, 0.4725, 0.8632], ["Zr", 0.8836, 0.9676, 0.8269], ["Zr", 0.9148, 0.1374, 0.7662], ["Mg", 0.3522, 0.2949, 0.8664], ["O", 0.0028, 0.9274, 0.8534], ["O", 0.92, 0.6239, 0.9038], ["O", 0.5302, 0.9985, 0.8453], ["O", 0.6803, 0.8532, 0.9624], ["Zr", 0.3505, 0.5247, 0.9359], ["O", 0.9843, 0.5916, 0.694], ["Zr", 0.8282, 0.4365, 0.8799], ["O", 0.0069, 0.0578, 0.7937], ["O", 0.205, 0.4486, 0.7926], ["O", 0.987, 0.5037, 0.6385], ["O", 0.1402, 0.4633, 0.6852], ["Mg", 0.1559, 0.6644, 0.6673], ["O", 0.328, 0.1772, 0.9589], ["Mg", 0.6468, 0.6592, 0.6611], ["O", 0.4155, 0.5195, 0.7391], ["Zr", 0.3981, 0.858, 0.9336], ["O", 0.0141, 0.9987, 0.6384], ["O", 0.0096, 0.814, 0.7504], ["O", 0.3122, 0.1484, 0.637], ["Zr", 0.4961, 0.3435, 0.9333], ["O", 0.3252, 0.3315, 0.6882], ["O", 0.4319, 0.7139, 0.909], ["Mg", 0.5945, 0.7088, 0.8941], ["O", 0.8753, 0.3156, 0.9085], ["Mg", 0.5432, 0.1445, 0.8759], ["O", 0.0619, 0.2867, 0.7419], ["O", 0.8461, 0.3226, 0.6837], ["Mg", 0.6308, 0.7897, 0.7743], ["O", 0.4862, 0.4774, 0.6419], ["O", 0.8979, 0.6957, 0.9623], ["O", 0.3547, 0.6755, 0.9616], ["Mg", 0.3961, 0.141, 0.7665], ["O", 0.7878, 0.8213, 0.9094], ["O", 0.8188, 0.9645, 0.7398], ["Zr", 0.9862, 0.4125, 0.7196], ["O", 0.529, 0.6449, 0.8047], ["O", 0.3384, 0.0967, 0.6892], ["Mg", 0.1231, 0.6441, 0.8377], ["Mg", 0.2521, 0.3672, 0.7584], ["O", 0.8338, 0.1691, 0.6377], ["O", 0.7081, 0.6918, 0.75], ["Zr", 0.6694, 0.616, 0.8287], ["Zr", 0.5906, 0.5136, 0.7299], ["O", 0.6293, 0.3071, 0.9049], ["Zr", 0.1535, 0.1064, 0.9307], ["O", 0.8412, 0.1812, 0.9595], ["O", 0.8829, 0.1356, 0.8484], ["O", 0.6385, 0.8085, 0.6399], ["Zr", 0.0005, 0.3416, 0.6537], ["O", 0.4795, 0.6587, 0.6863], ["O", 0.1843, 0.3519, 0.9592], ["O", 0.678, 0.0198, 0.9147], ["O", 0.7286, 0.971, 0.8006], ["O", 0.8441, 0.2504, 0.791], ["Zr", 0.1514, 0.9845, 0.661], ["Zr", 0.0308, 0.2915, 0.8766], ["Zr", 0.8801, 0.8296, 0.7238], ["O", 0.9973, 0.0216, 0.961], ["O", 0.2187, 0.8388, 0.9611], ["O", 0.4321, 0.0189, 0.9077], ["O", 0.2877, 0.2158, 0.7516], ["Zr", 0.4893, 0.8311, 0.662], ["Mg", 0.6772, 0.1554, 0.6604], ["O", 0.7976, 0.1921, 0.7366], ["Zr", 0.3653, 0.0003, 0.8273], ["O", 0.6493, 0.3146, 0.6427]]}, "definitions": "The barrier for holes is the channel's valence edge less the insulator's, and that for electrons is the insulator's conduction edge less the channel's. By our own rule, the glass's valence edge passes over one filled level for every 20 anions, which in oxides usually puts it 0.2 to 0.7 eV under the highest, and with nitrogen can put it further. Its conduction edge passes over up to as many empty levels that are spread over fewer than ten atoms.", "run_times": ["r²SCAN and HSE06 on the channel's crystal (4 atoms): 11 s on 16 vCPUs (Intel Xeon).", "melt, quench and vibrations of the glass with PET-MAD, 6 runs (104 atoms): 2,075 to 2,590 s each on 4 vCPUs (AMD EPYC).", "r²SCAN relaxation of the glass in the DFT code, 6 runs (104 atoms): 105 to 315 s each on 16 vCPUs (AMD EPYC, Intel Xeon).", "levels of the glass in the DFT code, once with HSE06 and twice with dielectric-dependent PBE0, 6 runs (104 atoms): 206 to 474 s each on 16 vCPUs (AMD EPYC, Intel Xeon).", "melt and quench of the insulator on the channel with PET-MAD, 10 runs (294 atoms): 621 to 2,118 s each on 16 vCPUs (AMD EPYC, Intel Xeon).", "r²SCAN relaxation of the stack in the DFT code, 10 runs (384 atoms): 362 to 664 s each on 16 vCPUs (AMD EPYC, Intel Xeon)."]}